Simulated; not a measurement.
{"formula": "KAcTe2", "space_group": "P6_3/mmc", "property": "refractive index and optical absorption", "method": {"name": "r²SCAN+rVV10 by independent particles, moved to HSE06's gap, without excitons, local fields, phonons or spin–orbit coupling", "program": "dft", "known_error": "In our tests on 54 crystals with direct gaps over 1.2 eV, it missed the refractive index measured below the gap by 3% on average, while Abbe numbers were about a quarter too high, and absorption near the edge was often only half the measured."}, "notes": ["If p, d or f levels of Te form a band edge, spin–orbit coupling mixes them, which can brighten a weak or forbidden transition, though not one that parity forbids, and can shrink the spread between polarisations.", "The onsets share the error of HSE06's gap. In our tests on 150 semiconductors to which it gave 1 to 4 eV, HSE06 missed the measured gap by 0.3 eV on average, and was up to about 1 eV too narrow in ionic ones.", "The remaining notes are on the crystal's structure and ground state.", "The gap in r²SCAN+rVV10 is typically 20 to 30% too narrow, by our tests.", "With spin–orbit coupling a gap in r²SCAN+rVV10 is usually too narrow, so it needn't be nearer the real one than the gap without."], "caution": "Some of these results are doubtful; see the notes after them.", "structure": {"cell": {"a": 4.795, "c": 16.511}, "sites": [["K", "2c", "1/3", "2/3", 0.25], ["Ac", "2a", 0, 0, 0], ["Te", "4f", "1/3", "2/3", 0.6126]], "relaxed_in": "r²SCAN+rVV10", "starting_structure": "a calculated one from the Alexandria database"}, "values": {"refractive_index_at_long_wavelengths": 2.35, "electronic_permittivity": 5.5, "refractive_index_at_589_nm": 2.56, "refractive_index_at_589_nm_by_polarisation": {"across c": 2.6, "along c": 2.47}, "birefringence_at_long_wavelengths": 0.088, "birefringence_at_589_nm": 0.123, "abbe_number": null, "onset_of_direct_absorption_at_1_per_μm_eV": 2.84, "onset_above_band_gap_eV": 0.4, "onset_of_direct_absorption_at_10_per_μm_eV": 3.04, "direct_absorption_at_589_nm_per_μm": 0, "efficiency_of_an_ideal_solar_cell_0.5_μm_thick_by_direct_absorption_percent": 5.5}, "ground_state": {"method": "r²SCAN+rVV10", "program": "dft", "energy_above_hull_meV_per_atom": 14, "magnetic_order": "none"}, "notes_on_the_results": {"notes": ["Every transition is moved up by 0.40 eV, which makes the least direct gap 2.82 eV, as in HSE06. The band gap in HSE06 is 2.44 eV, and without phonons nothing is absorbed between the two.", "The transition across r²SCAN+rVV10's least direct gap, at M, is weak: its Kane energy 2|p|²/m is 0.93 eV, as a mean over polarisations (0.00 across c and 2.8 along c). The first transition at that point whose mean Kane energy is 1 eV or more lies 0.13 eV higher.", "Some polarisation reaches 1 per μm at 2.82 eV, and at 2.95 eV all of them do, a spread of 0.12 eV. By axis, it is first reached at 2.95 eV across c and 2.82 eV along c.", "Up to 10 eV, the mean ε₂, smoothed by 0.1 eV, has peaks of 6.3 at 3.6 eV and 10 at 5.8 eV.", "The mean index rises by 0.2242 from 656 to 486 nm, for an Abbe number of 6.9, which doesn't count, since with phonons the crystal would absorb some of that light across its indirect gap.", "Sunlight (AM1.5G) offers 7.0 mA/cm² above the band gap of 2.44 eV, of which a film 500 nm thick on a mirror, with no reflection at its front, absorbs 2.8 by direct transitions. With only the radiative loss of a perfect absorber with that gap, a film's efficiency would be 5.5%. With so indirect a gap a real film also absorbs with a phonon's help, as silicon does, and could be far more efficient.", "Spin–orbit coupling, which is left out, narrows the least direct gap by 0.26 eV, and may move the onsets by as much.", "The remaining notes are on the crystal's structure and ground state.", "The crystal lies 14 meV per atom above another structure of this formula, one built by analogy with a form of KLaTe₂, in space group R-3m."]}, "run_times": {"this_property": ["HSE06 single point with band energies (8 atoms, 50 k-points, bands at 3 k-points): 36 s on 32 vCPUs (Intel Xeon).", "r²SCAN+rVV10 single point with independent-particle optics, 2 runs (8 atoms, 72 k-points): 37 s (1 k-point for the optics, 43 empty bands) and 7.1 min (79 empty bands, k·p interpolation between the k-points) on 4 vCPUs (Intel Xeon).", "Together these used 50 vCPU-minutes."]}}